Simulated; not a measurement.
{"formula": "Ti3W", "space_group": "Fm-3m", "property": "dilute substitutional solute", "of": {"solute": "Al"}, "method": {"name": "r²SCAN supercell, relaxed in a fixed cell and corrected for its strain", "program": "dft", "known_error": "In pure non-magnetic metals, plain r²SCAN missed 22 measured heats of solution by 0.13 eV on average and up to 0.5, 32 changes of volume by 0.6 Å³ and up to 3.8, with transition metals' the worst, and 18 bindings with a vacancy by 0.07 eV and up to 0.2, and all three heats at saturation were 0.3 to 0.7 eV too high; no compound was checked; no magnet was checked in this functional."}, "notes": ["One atom of Al took the place of one of W or Ti in a ferromagnetic supercell of 64 atoms that repeats every 11.1 Å, and the atoms were relaxed in the fixed cell. Each of three unlike sites was calculated.", "No site between the atoms was calculated. Each relaxation kept its starting symmetry, so a lower form with less would have been missed. Zero-point motion and the entropy of vibrations are left out.", "An element's sites are numbered in the order in which the structure lists them.", "The values leave out spin–orbit coupling.", "The remaining notes are on the crystal's structure and ground state.", "r²SCAN can give a metal moments that are too large, or that the real one lacks, and can choose the wrong order."], "values": {"replaces": "W", "heat_of_solution_from_its_element_eV": -1.55, "chemical_potential_of_the_replaced_atom_for_that_heat_from_its_element_eV": -0.11, "heat_of_solution_at_saturation_eV": -0.37, "change_of_volume_Å3_per_solute_atom": 4.3}, "structure": {"cell": {"a": 6.418}, "sites": [["Ti", "4a", 0, 0, 0], ["Ti", "8c", 0.25, 0.25, 0.25], ["W", "4b", 0.5, 0.5, 0.5]], "relaxed_in": "r²SCAN", "starting_structure": "an ordered model of a disordered alloy, made by putting other elements into a structure from the Materials Project or the Crystallography Open Database and relaxing it with the learned potential PET-OMat"}, "ground_state": {"method": "r²SCAN", "program": "dft", "energy_above_hull_meV_per_atom": 81, "magnetic_order": "ferromagnetic"}, "notes_on_the_results": {"notes": ["Its heat of solution on W is −1.55 eV, counted from fcc Al (space group Fm-3m), so dissolving it gives off heat. That is for the growth of the host that favours the solute most, with a chemical potential, counted from the element at 0 K, of −0.11 eV for W, in equilibrium with elemental Ti. It would be −1.24 eV on Ti1 and −0.68 eV on Ti2, in the growth that favours each. At saturation the heat on W is −0.37 eV, with chemical potentials, counted from the elements at 0 K, of −1.18 eV for Al and −0.11 eV for W, in equilibrium with solid Ti₃Al from the Materials Project. With little or no cost even then, it may dissolve far beyond the dilute limit, or form a compound that isn't listed. The host lies 81 meV per atom above its competing phases, which set the chemical potentials. Its own atoms' are on average that much higher, and one element's may be several times that, which would shift the heats.", "Relaxing moves the nearest atoms: 14 Ti by between 0.01 Å inwards and 0.10 Å outwards. By the cell's stress and the host's bulk modulus, each atom of Al would swell the crystal by 4.3 Å³, or 26% of a mean atom's volume. The Al has next to no moment. It changes the crystal's net moment by +0.15 μB.", "The remaining notes are on the crystal's structure and ground state.", "Another structure of this formula, one from Alexandria in space group P2_1/m, lies 12 meV per atom below the crystal."]}, "run_times": {"this_property": ["Choice of a supercell: 2 s on 16 vCPUs (AMD EPYC).", "r²SCAN single point, 3 runs (4 atoms, 3,456 k-points, spin-polarised): 10 to 15 s each on 4 vCPUs (AMD EPYC), summing to 37 s.", "r²SCAN single point, 3 runs (64 atoms, 6×6×6 k-mesh, spin-polarised): 2.0 to 5.0 min each on 16 vCPUs (AMD EPYC), summing to 9.1 min.", "r²SCAN relaxation in a fixed cell, 6 runs (64 atoms, 3×3×3 k-mesh, spin-polarised): from 41 s (3 steps) to 2.2 min (5 steps) on 16 vCPUs (AMD EPYC), summing to 7.9 min.", "Together these used 4.6 vCPU-hours.", "Its runs, timed or not, include those on the perfect crystal, but not any shared ones behind its elements' energies and its competing phases."]}}